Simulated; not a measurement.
{"material": "amorphous SiO₂/largely crystalline HfO₂ with an oxide layer of 50% Dy and 50% Li", "family": "dipole layers between amorphous silica and largely crystalline hafnia", "design": {"dopant": "Li", "codopant": "Dy", "share": 50}, "added_cations_1e14_per_cm2": {"Dy": 3.63, "Li": 3.63}, "method": "Learned potentials made this structure. NEP89 quenched the two films, and PET-MAD relaxed them, and then, with every mass set to 25 u, melted the middle of the stack at 5000 K, held it at 3200 K for 4.5 ps, cooled it to 1400 K in 9 ps and then to 100 K, and relaxed it. r²SCAN in our DFT code at 500 eV (PAW, Γ point, dipole correction) then relaxed it for up to 12 steps, towards 0.12 eV/Å. Atoms tagged 0 stayed where the potentials put them, and those tagged 2 moved as one body. The undoped stacks' and crystalline oxides' values were calculated beforehand in our DFT code, with the same PAW files. A threshold shift is the vacuum step of a blank, which is the same stack with a layer of HfO₂, less this stack's. The learned potential is poor for open 4f shells, so it melted Y in place of Dy, and only the DFT relaxation tells the two apart. There Dy is trivalent, with its 4f electrons held in the core, so their levels are left out of the gap.", "check_against_measurements": "This method missed its check: for six elements, differences between mean shifts were 0.32 V off, where 0.25 was allowed and predicting no change gives 0.44. That supports a large change's direction, and not its size. The other quantities are unchecked. Measured with Dy alone, in other stacks: about −0.25 V from a 1 nm cap, of which an unknown share reached the interface (Van Elshocht et al., Journal of Vacuum Science and Technology B 27, 209, 2009). No measured shift was compared for Li.", "limits": "There is no silicon channel, gate metal or fixed charge, and the layer was put at the interface by hand. The potentials have no explicit long-range electrostatics. PET-MAD's energies favour large dipoles more than r²SCAN's do, so it probably exaggerates differences between layers. The slab's free faces can set its gap. The melt's height is fixed by an assumed volume for each oxide, which the added thickness mostly repeats.", "note": "This is one small glass. Its step scatters from glass to glass by 0.6 to 1.2 V, depending on the layer, so only the mean of many is a prediction. A state's shares are as our DFT code divides it among the atoms, and another division would give other shares.", "caution": "Some of these results are doubtful; see the notes after them.", "zero_of_the_shifts": "The blank only adds HfO₂ to HfO₂, which should shift nothing, yet its vacuum step lies 0.26 ± 0.05 V from that of the stack with no layer, for an unknown cause. So the zero of these shifts is unsure by about that much, and those from the blank were mostly more negative than the measured ones.", "threshold_shift_of_all_cells_V": {"mean": -0.614, "standard_error": 0.071, "cells": 128, "mean_from_the_stack_with_no_layer": -0.349}, "r2SCAN": {"vacuum_step_hafnia_less_silica_eV": -0.975, "slab_gap_eV": 3.901, "highest_filled_state_shares": {"O": 0.93, "Si": 0.05, "Hf": 0.0, "Dy": 0.0, "Li": 0.02}, "lowest_empty_state_shares": {"O": 0.4, "Si": 0.0, "Hf": 0.58, "Dy": 0.0, "Li": 0.0}, "threshold_shift_V": -0.001, "largest_force_left_eV_per_angstrom": 0.065, "dopants": {"Dy": {"effective_coordination_number": 4.78, "oxygen_bond_angstrom": 2.234, "share_of_its_oxygens_on_Si": 0.63, "share_of_its_oxygens_on_Hf": 0.58}, "Li": {"effective_coordination_number": 2.71, "oxygen_bond_angstrom": 1.96, "share_of_its_oxygens_on_Si": 0.55, "share_of_its_oxygens_on_Hf": 0.55}}, "Si_O_Si_bridges": 41, "oxygens_on_one_Si": 14, "O_O_bonds": 0}, "structure_from_the_learned_potentials": {"cell_angstrom": [10.5, 10.5, 29.0], "elements": "O O O O O O Si O Si Si Si O O O O O Si Si Si O O O O O O Si Si Si O O O Si O O O O Si O O O O Si O O O O Si Si O O Si Si O O Si O O O O O Si Si Si Si O O O Si O O O Si O O Hf O O Hf O Hf O O O Hf O Hf O O O O Hf O Hf Hf Hf Hf O O O O O O Hf O O O Hf O Hf O O O O Hf O O Hf Hf O O O Hf O O Hf O Hf O O O Hf Hf O O O Hf Hf O O O O Hf O O Dy Li Li O Li Dy Li Dy O O O O Dy O O O", "tags": "1011100110110100010100100110001000010111100100001000111100111110010101012111221222212211122121112112112221111211222212122112211221112212211122211111111111111111", "positions_angstrom": [[7.938, 4.29, 11.94], [5.072, 6.774, 6.759], [6.396, 7.206, 11.147], [7.362, 5.432, 9.607], [2.741, 9.869, 12.381], [7.881, 7.636, 6.422], [1.552, 8.604, 6.765], [8.836, 7.629, 10.288], [2.906, 5.422, 9.924], [4.148, 9.952, 6.597], [7.184, 0.254, 11.998], [1.316, 8.262, 15.73], [2.979, 3.093, 6.667], [4.263, 8.659, 10.697], [3.766, 5.393, 8.489], [9.77, 1.144, 8.854], [4.413, 2.364, 6.898], [9.44, 2.708, 15.635], [8.202, 1.289, 9.258], [4.712, 7.422, 13.056], [1.189, 4.68, 8.248], [5.832, 3.13, 6.59], [6.295, 8.746, 14.874], [2.469, 7.542, 7.629], [9.342, 5.638, 5.701], [9.38, 8.877, 13.584], [4.145, 10.005, 11.553], [9.357, 4.074, 6.148], [6.7, 7.83, 8.614], [0.802, 9.751, 7.628], [2.628, 3.959, 10.466], [0.252, 5.694, 9.109], [4.373, 0.968, 6.05], [9.897, 6.681, 8.109], [2.63, 5.498, 6.166], [1.483, 6.344, 10.001], [3.447, 0.871, 9.051], [5.27, 3.596, 12.327], [0.782, 10.048, 10.382], [8.049, 2.77, 9.934], [9.493, 7.338, 13.218], [7.42, 2.819, 6.87], [1.883, 1.278, 8.868], [3.907, 6.098, 11.036], [0.444, 3.66, 6.06], [4.423, 2.023, 8.486], [1.805, 4.212, 6.792], [0.62, 0.262, 8.868], [7.234, 1.774, 12.567], [3.784, 10.035, 8.19], [9.432, 7.019, 6.569], [6.34, 7.835, 7.036], [4.362, 6.936, 15.444], [9.834, 4.819, 10.124], [7.441, 7.073, 9.88], [0.088, 1.754, 16.301], [8.34, 2.939, 5.462], [7.462, 1.465, 7.803], [0.294, 9.623, 13.0], [3.842, 0.825, 10.633], [4.849, 7.33, 11.416], [8.292, 4.321, 10.316], [4.852, 8.216, 14.529], [3.541, 6.37, 7.214], [8.438, 3.956, 7.546], [7.577, 0.275, 10.382], [2.795, 9.296, 5.892], [6.828, 3.343, 12.705], [5.598, 9.187, 6.472], [8.168, 9.808, 12.868], [0.24, 7.899, 6.025], [1.199, 10.474, 11.926], [7.776, 3.062, 21.52], [5.975, 2.909, 18.151], [2.532, 6.557, 19.444], [0.977, 5.154, 16.634], [7.776, 10.063, 21.521], [3.938, 1.308, 22.017], [3.705, 4.702, 19.851], [1.272, 6.557, 23.112], [7.82, 1.31, 23.477], [10.304, 6.559, 21.718], [10.303, 3.059, 21.72], [6.664, 3.079, 16.15], [2.567, 4.808, 23.488], [1.273, 3.057, 23.113], [3.431, 8.349, 19.967], [3.158, 2.948, 17.716], [8.825, 1.207, 19.764], [7.82, 4.809, 23.475], [6.527, 3.056, 23.107], [3.564, 9.928, 17.635], [9.19, 4.808, 22.005], [2.07, 3.146, 19.451], [4.828, 4.721, 18.099], [7.698, 9.845, 19.424], [0.126, 1.308, 23.533], [3.71, 6.428, 17.82], [8.871, 9.976, 17.646], [5.38, 1.307, 23.538], [1.489, 7.718, 18.216], [9.228, 6.84, 17.722], [1.273, 10.056, 23.113], [0.126, 4.809, 23.534], [2.526, 6.561, 21.531], [8.916, 4.921, 19.788], [10.122, 4.95, 18.037], [1.17, 5.064, 19.457], [4.752, 1.205, 17.849], [10.302, 10.057, 21.722], [10.184, 3.629, 14.572], [3.825, 1.155, 19.74], [5.051, 10.057, 21.725], [6.526, 6.556, 23.106], [2.567, 1.311, 23.49], [5.379, 8.306, 23.538], [3.049, 8.108, 16.662], [9.19, 1.308, 22.005], [1.261, 1.25, 19.731], [2.525, 3.062, 21.53], [7.777, 6.561, 21.52], [7.841, 6.724, 19.386], [9.26, 9.132, 15.21], [2.568, 8.31, 23.487], [3.939, 8.307, 22.016], [1.346, 1.524, 12.195], [10.322, 8.494, 17.064], [5.38, 4.807, 23.538], [7.819, 8.309, 23.475], [6.834, 3.946, 14.242], [2.462, 10.06, 19.386], [10.245, 1.129, 18.334], [0.125, 8.306, 23.535], [5.051, 3.057, 21.725], [9.097, 8.383, 19.913], [6.527, 10.056, 23.107], [9.19, 8.307, 22.005], [8.679, 3.682, 16.813], [6.386, 0.148, 18.078], [6.489, 5.548, 18.523], [5.051, 6.556, 21.724], [3.938, 4.807, 22.017], [2.525, 10.064, 21.531], [6.57, 8.242, 19.351], [4.748, 5.097, 14.117], [7.71, 3.216, 19.634], [10.121, 7.405, 11.44], [0.87, 10.016, 18.023], [1.933, 9.192, 14.184], [3.103, 2.808, 12.069], [9.386, 5.415, 13.641], [7.335, 10.255, 15.942], [5.589, 10.295, 12.242], [3.663, 9.221, 14.936], [0.299, 3.064, 18.423], [5.081, 4.362, 16.117], [1.723, 3.472, 15.728], [2.966, 3.922, 13.984], [8.142, 1.759, 15.332], [5.562, 1.441, 15.951]]}, "structure_after_r2SCAN": {"cell_angstrom": [10.5, 10.5, 29.0], "elements": "O O O O O O Si O Si Si Si O O O O O Si Si Si O O O O O O Si Si Si O O O Si O O O O Si O O O O Si O O O O Si Si O O Si Si O O Si O O O O O Si Si Si Si O O O Si O O O Si O O Hf O O Hf O Hf O O O Hf O Hf O O O O Hf O Hf Hf Hf Hf O O O O O O Hf O O O Hf O Hf O O O O Hf O O Hf Hf O O O Hf O O Hf O Hf O O O Hf Hf O O O Hf Hf O O O O Hf O O Dy Li Li O Li Dy Li Dy O O O O Dy O O O", "tags": "1011100110110100010100100110001000010111100100001000111100111110010101012111221222212211122121112112112221111211222212122112211221112212211122211111111111111111", "positions_angstrom": [[7.892, 4.299, 11.892], [5.072, 6.774, 6.759], [6.396, 7.175, 11.122], [7.38, 5.432, 9.554], [2.716, 9.827, 12.33], [7.881, 7.636, 6.422], [1.552, 8.604, 6.765], [8.84, 7.628, 10.266], [2.902, 5.418, 9.922], [4.148, 9.952, 6.597], [7.157, 0.259, 11.97], [1.269, 8.334, 15.649], [2.979, 3.093, 6.667], [4.275, 8.656, 10.64], [3.766, 5.393, 8.489], [9.77, 1.144, 8.854], [4.413, 2.364, 6.898], [9.394, 2.669, 15.514], [8.202, 1.289, 9.258], [4.709, 7.457, 13.002], [1.189, 4.68, 8.248], [5.832, 3.13, 6.59], [6.28, 8.674, 14.876], [2.469, 7.542, 7.629], [9.342, 5.638, 5.701], [9.343, 8.871, 13.548], [4.133, 9.98, 11.529], [9.357, 4.074, 6.148], [6.7, 7.83, 8.614], [0.802, 9.751, 7.628], [2.606, 3.961, 10.462], [0.252, 5.694, 9.109], [4.373, 0.968, 6.05], [9.897, 6.681, 8.109], [2.63, 5.498, 6.166], [1.485, 6.347, 9.99], [3.447, 0.871, 9.051], [5.222, 3.571, 12.256], [0.774, 10.015, 10.35], [8.057, 2.772, 9.911], [9.451, 7.331, 13.187], [7.42, 2.819, 6.87], [1.883, 1.278, 8.868], [3.901, 6.097, 11.03], [0.444, 3.66, 6.06], [4.423, 2.023, 8.486], [1.805, 4.212, 6.792], [0.62, 0.262, 8.868], [7.206, 1.782, 12.514], [3.784, 10.035, 8.19], [9.432, 7.019, 6.569], [6.34, 7.835, 7.036], [4.246, 6.931, 15.344], [9.84, 4.813, 10.122], [7.448, 7.062, 9.865], [0.036, 1.694, 16.147], [8.34, 2.939, 5.462], [7.462, 1.465, 7.803], [0.262, 9.595, 12.952], [3.832, 0.809, 10.625], [4.852, 7.332, 11.376], [8.292, 4.323, 10.29], [4.826, 8.208, 14.487], [3.541, 6.37, 7.214], [8.438, 3.956, 7.546], [7.562, 0.27, 10.36], [2.795, 9.296, 5.892], [6.781, 3.347, 12.643], [5.598, 9.187, 6.472], [8.133, 9.816, 12.847], [0.24, 7.899, 6.025], [1.177, 10.443, 11.892], [7.714, 3.1, 21.406], [5.936, 2.932, 18.047], [2.481, 6.577, 19.335], [0.932, 5.219, 16.502], [7.714, 10.101, 21.407], [3.876, 1.346, 21.903], [3.659, 4.727, 19.738], [1.21, 6.595, 22.998], [7.758, 1.348, 23.363], [10.242, 6.597, 21.604], [10.241, 3.097, 21.606], [6.63, 3.096, 16.069], [2.505, 4.846, 23.374], [1.21, 3.095, 22.999], [3.352, 8.388, 19.849], [3.152, 2.977, 17.583], [8.786, 1.254, 19.643], [7.757, 4.848, 23.361], [6.465, 3.095, 22.993], [3.496, 9.98, 17.535], [9.128, 4.846, 21.891], [2.064, 3.16, 19.329], [4.791, 4.758, 17.994], [7.655, 9.878, 19.314], [0.064, 1.346, 23.419], [3.688, 6.476, 17.739], [8.823, 10.01, 17.546], [5.318, 1.345, 23.424], [1.411, 7.689, 18.099], [9.176, 6.838, 17.609], [1.211, 10.095, 22.999], [0.064, 4.847, 23.42], [2.464, 6.599, 21.417], [8.886, 4.94, 19.671], [10.099, 4.96, 17.928], [1.13, 5.063, 19.346], [4.696, 1.235, 17.722], [10.24, 10.095, 21.608], [10.131, 3.629, 14.478], [3.758, 1.225, 19.628], [4.988, 10.096, 21.611], [6.464, 6.595, 22.992], [2.505, 1.349, 23.376], [5.317, 8.345, 23.424], [2.987, 8.131, 16.585], [9.128, 1.346, 21.891], [1.197, 1.305, 19.632], [2.463, 3.1, 21.416], [7.715, 6.6, 21.406], [7.808, 6.749, 19.267], [9.209, 9.142, 15.159], [2.505, 8.348, 23.373], [3.877, 8.345, 21.902], [1.316, 1.492, 12.155], [10.265, 8.506, 16.99], [5.318, 4.846, 23.424], [7.757, 8.347, 23.361], [6.784, 3.964, 14.165], [2.413, 10.119, 19.294], [10.206, 1.162, 18.223], [0.063, 8.344, 23.421], [4.989, 3.096, 21.611], [9.059, 8.42, 19.793], [6.465, 10.094, 22.993], [9.128, 8.346, 21.891], [8.664, 3.638, 16.723], [6.336, 0.189, 17.977], [6.455, 5.553, 18.439], [4.989, 6.595, 21.61], [3.876, 4.845, 21.903], [2.463, 10.102, 21.417], [6.544, 8.27, 19.19], [4.687, 5.1, 14.041], [7.623, 3.272, 19.517], [10.11, 7.413, 11.44], [0.812, 10.02, 17.968], [1.922, 9.215, 14.132], [3.062, 2.789, 12.068], [9.386, 5.406, 13.634], [7.285, 10.265, 15.876], [5.574, 10.282, 12.216], [3.668, 9.259, 14.877], [0.379, 3.078, 18.167], [5.085, 4.416, 16.024], [1.652, 3.473, 15.684], [2.923, 3.905, 13.947], [8.077, 1.754, 15.219], [5.51, 1.468, 15.84]]}, "notes_on_the_results": {"known_limit": "Where our DFT code holds a lanthanide's 4f shell in the core, it uses pslibrary's PAW files with an added f projector. That projector was set by agreement with VASP, so a repeat in VASP isn't wholly independent. "}, "run_times": ["melt and quench of 2 cells with the learned potential PET-MAD, 64 runs (160 atoms): 2,082 to 7,195 s each on 4 vCPUs (AMD EPYC, Intel Xeon).", "r²SCAN relaxation in our DFT code, 128 runs (160 atoms): 103 to 866 s each on 16 vCPUs (AMD EPYC, Intel Xeon).", "HSE06 single point in our DFT code, 4 runs (160 atoms): 633 to 886 s each on 16 vCPUs (AMD EPYC, Intel Xeon)."]}